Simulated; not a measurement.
{"formula": "HfMnRu2", "space_group": "P4/mmm", "property": "magnetic moments under pressure", "method": {"name": "r²SCAN, from cells of slightly less and more volume with the shape and atoms relaxed, at 0 K", "program": "dft", "known_error": "In our tests of r²SCAN on three strongly magnetic metals, the net moment's fall with pressure was within 12% of the measured one in two of them, but three times too small in YFe₂, and in 29 crystals whose d ln m/d ln V was 1 or more, another meta-GGA found no magnetic order in half, and typically differed by a factor of two in the rest."}, "notes": ["The values leave out spin–orbit coupling.", "The remaining notes are on the crystal's structure and ground state.", "r²SCAN can give a metal moments that are too large, or that the real one lacks, and can choose the wrong order."], "values": {"log_moment_slope_with_log_volume": 0.71, "hydrostatic_bulk_modulus_GPa": 201}, "structure": {"cell": {"a": 4.376, "c": 3.182}, "sites": [["Hf", "1a", 0, 0, 0], ["Mn", "1c", 0.5, 0.5, 0], ["Ru", "2e", 0, 0.5, 0.5]], "relaxed_in": "r²SCAN", "starting_structure": "a calculated one from the Alexandria database"}, "ground_state": {"method": "r²SCAN", "program": "dft", "energy_above_hull_meV_per_atom": 16, "magnetic_order": "ferromagnetic"}, "notes_on_the_results": {"notes": ["With 2% less and more volume (steps of 0.02 in ln V), and the shape and atoms relaxed, in the same magnetic order, the pressure changes by +4.21 and −3.84 GPa, which is a bulk modulus of 201 GPa. Each 1% of volume changes a by 0.34% and c by 0.33%.", "The integral of the spin density's size, which is 1.12 μB per atom, changes by −1.42% when squeezed and by +1.43% when stretched, so d ln m/d ln V is 0.71. The net moment changes by −0.003 and +0.003 μB per formula unit."]}, "run_times": {"this_property": ["r²SCAN relaxation in a fixed cell, 5 runs (4 atoms, 3,388 k-points, spin-polarised, 1 step): 10 to 20 s each on 16 vCPUs, summing to 73 s."]}}